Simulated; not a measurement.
{"material": "an amorphous solid of 5.0% Ga, 20.0% Ge, 75.0% Se by atoms", "nominal_atomic_percent": {"Ga": 5.0, "Ge": 20.0, "Se": 75.0}, "how_its_cells_were_made": "A learned potential (a NEP) cooled 6 melts of about 100 atoms (starting temperature 1200 K) at 0.7 K/ps, under 0.3 GPa, and another, PET-MAD, annealed them. VASP, in r²SCAN+rVV10 without spin, then relaxed each glass's atoms and volume at 0 K. The melts were cooled under a load, which was chosen to bring six trial glasses near their measured densities. So fast a quench leaves more disorder than a real glass has, and the composition may really crystallise or unmix.", "cell": "Number 1 of 6. One cell's values scatter about the glass's.", "atoms_in_the_cell": {"Ga": 4, "Ge": 20, "Se": 74}, "structure": {"method": "A learned potential's quench, last relaxed in r²SCAN+rVV10 by our DFT code.", "cubic_cell_side_angstrom": 14.411, "positions_angstrom": {"Ga": [[3.17, 11.75, 8.91], [10.77, 3.87, 5.57], [5.9, 6.37, 10.39], [1.25, 9.28, 6.75]], "Ge": [[7.7, 0.42, 14.01], [1.85, 6.39, 1.6], [6.25, 11.76, 0.57], [3.89, 9.07, 1.51], [1.65, 12.94, 12.06], [14.38, 1.06, 14.03], [9.25, 1.38, 7.47], [7.36, 3.33, 1.3], [10.75, 0.51, 4.99], [5.3, 6.13, 3.01], [0.91, 4.56, 12.84], [3.7, 8.65, 9.11], [2.26, 0.59, 9.39], [8.86, 6.24, 10.05], [12.82, 12.02, 13.23], [3.49, 3.25, 10.48], [12.29, 8.52, 6.11], [11.3, 6.9, 12.26], [13.83, 14.36, 3.12], [9.56, 11.79, 0.02]], "Se": [[12.23, 9.84, 4.15], [14.24, 4.14, 4.76], [13.49, 7.72, 12.8], [8.98, 11.47, 4.63], [9.03, 13.81, 1.29], [8.96, 11.54, 8.5], [9.52, 3.09, 0.28], [1.54, 9.81, 9.12], [5.69, 8.5, 2.92], [9.99, 5.98, 4.35], [7.3, 7.07, 8.51], [7.97, 10.13, 0.61], [5.0, 10.39, 8.17], [4.99, 4.49, 9.18], [0.17, 0.47, 5.33], [6.02, 12.99, 2.65], [3.26, 8.4, 5.71], [7.59, 5.67, 11.95], [10.38, 4.43, 9.53], [12.39, 14.34, 13.42], [2.72, 13.39, 2.07], [10.29, 7.3, 6.37], [10.29, 8.09, 10.52], [10.95, 2.46, 3.67], [11.59, 11.29, 11.37], [0.36, 6.4, 11.39], [9.96, 9.67, 3.52], [11.49, 7.74, 1.41], [4.18, 0.98, 10.74], [13.92, 2.72, 12.39], [9.03, 1.91, 12.72], [8.32, 0.71, 9.55], [8.47, 0.07, 5.64], [3.21, 7.4, 14.4], [11.57, 0.86, 7.21], [1.38, 2.45, 5.22], [3.66, 12.07, 11.24], [12.12, 9.88, 8.1], [5.14, 3.7, 5.71], [11.7, 11.01, 0.68], [6.56, 5.57, 1.09], [3.47, 6.86, 7.51], [0.33, 11.22, 5.69], [0.57, 12.5, 2.16], [6.34, 5.61, 5.09], [8.87, 3.68, 7.01], [9.9, 7.15, 14.21], [9.52, 12.23, 12.06], [3.08, 5.29, 3.28], [11.77, 13.25, 3.68], [4.25, 10.73, 14.32], [2.14, 0.2, 13.71], [13.15, 11.85, 7.3], [12.87, 4.38, 6.65], [2.82, 13.66, 7.54], [4.1, 12.1, 3.64], [5.9, 1.81, 0.25], [4.32, 7.94, 11.23], [14.13, 1.92, 1.83], [14.3, 7.34, 6.36], [2.1, 9.59, 3.07], [11.84, 5.9, 2.83], [0.42, 8.08, 2.45], [8.05, 10.56, 6.61], [0.54, 11.08, 13.02], [11.26, 4.59, 11.75], [5.38, 2.28, 3.84], [7.7, 2.41, 3.48], [6.56, 13.05, 12.95], [1.63, 2.86, 9.03], [7.23, 13.15, 8.94], [3.23, 4.15, 12.7], [0.36, 13.9, 10.36], [0.25, 4.94, 0.69]]}}, "density": {"method": "The volume that VASP's r²SCAN+rVV10 gave after the learned potential's quench.", "known_error": "It was about 4% under the measured density in 32 chalcogenide glasses and films.", "g_per_cm3": 4.2}, "thermal_conductivity": {"method": "Calculated by the harmonic theory of Allen and Feldman, in r²SCAN+rVV10 without spin, by our plane-wave PAW DFT code. That relaxed the cell's atoms again at its volume, to 0.003 eV/Å, and found its force constants by perturbation theory, at 420 eV and Γ. They were interpolated to 4×4×4 wavevectors. The long-ranged forces of the Born charges are left out in this cell, where the filled and empty levels at that k-point, which may be a defect's, lie within 0.5 eV, and the levels there are smeared by 0.05 eV. A mode's diffusivity sums its couplings to the others by the heat flux, and we gave that sum's delta function a Gaussian's standard deviation of 0.39 meV, which is four spacings of the lower half of the modes. The modes have Bose–Einstein statistics, and the structure is frozen at every temperature. Anharmonicity, the long free paths of sound waves, any electrons' heat and a film's interfaces are left out.", "known_error": "It usually reads low, and it failed its check on changes. For about 35 chalcogenide glasses and films at room temperature, it gave a median of about 0.75 of the measured value, and 0.6 to 1.15 for eight in ten. Most bulk selenides read about 0.7, as did Ge₂Sb₂Te₅, the best-measured film, while one laboratory's films and two Te-rich glasses mostly read high. It followed the changes among bulk Ge–Ga–Se glasses, but among like tellurides it did worse than assuming none. Other temperatures are unchecked, and many such glasses soften or crystallise below 600 K.", "at_300_k_w_per_m_k": 0.132, "along_x_y_and_z_at_300_k_w_per_m_k": [0.134, 0.158, 0.103], "by_temperature_w_per_m_k": {"100 K": 0.118, "150 K": 0.126, "200 K": 0.129, "250 K": 0.131, "300 K": 0.132, "400 K": 0.133, "500 K": 0.133, "600 K": 0.133}}, "run_times": ["r²SCAN+rVV10 relaxation, perturbation theory and Allen–Feldman sums in our DFT code (98 atoms): 3,940 s on 16 vCPUs (AMD EPYC)."]}